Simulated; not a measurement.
{"subject": "Zn₂SnO₄ with Ta on 3.12% of the Zn sites (7.7×10²⁰ cm⁻³)", "series": ["Dopants on 3.12% of the Zn sites of Zn₂SnO₄ (7.7×10²⁰ cm⁻³)", "Ta on Zn in Zn₂SnO₄"], "host": {"name": "Zn₂SnO₄", "space_group": "P4_122", "conventional_vectors_ang": {"a": [6.133, 0.0, 0.0], "b": [0.0, 6.133, 0.0], "c": [0.0, 0.0, 8.615]}, "about": "Its lattice was relaxed beforehand in our DFT code, with r²SCAN. It's an inverse spinel with its octahedral Zn and Sn ordered.", "conduction_edge_at": "Γ", "valence_edge_at": "0.56 of the way from Γ to Z"}, "cell": {"about": "One neutral dopant in a periodic cell with the undoped lattice, so the dopants form an ordered array, all of them substitutional, with no pairs, clusters or compensating defects. It doesn't show whether so much can be dissolved, or how much of it would be active in a real sample. In particular, one neutral dopant can't form a negative DX centre by taking another's electron.", "formula": "Zn31Sn16O64Ta", "nearest_dopants_apart_ang": 12.2, "vectors_ang": [[6.133, 6.133, 8.615], [6.133, -6.133, -8.615], [-6.133, 6.133, -8.615]]}, "structure": {"method": "r²SCAN in VASP 6.6.1 (our patched build), on a k-mesh of 3×3×3, through Γ, with our own optimiser. PBEsol first relaxed 9 starts with no symmetry in a cell of 56 atoms: the dopant on each of the 2 distinct sites, and on the best one or two, with its neighbours moved out or in, with a bond broken in either of two ways, and shaken. r²SCAN then relaxed the lowest few there, each with the symmetry that it nearly had, and the best once more with no symmetry and a bond stretched. That search was repeated in a cell of 28 atoms, where free electrons cost more, and its best form, if new, was tried too. The lowest, and up to five others that might be lower at this concentration, were then relaxed in this cell. A form with less symmetry is taken only if it's lower by about 0.03 eV. In r²SCAN, a dopant whose valence differs from the replaced atom's began with a moment, and unless one is given lost it, or was lower without it. A hybrid's own relaxation, which wasn't run, might trap a carrier that this leaves free.", "known_error": "The search can miss a lower form for a dopant with two or more spare electrons. ", "site": "Zn 4a, beside 6 O", "point_group": "1", "keeps_the_site's_symmetry": false, "dopant's_move_ang": 0.23, "bonds_ang": ["O 1.907", "O 1.990", "O 2.033", "O 2.073", "O 2.105", "O 2.310"], "the_replaced_atom's_bonds_ang": ["O 2.049", "O 2.049", "O 2.109", "O 2.109", "O 2.211", "O 2.211"], "atoms_near_the_dopant_ang": ["Ta 0.000 0.000 0.000", "O -0.682 -1.770 0.203", "O 0.191 0.250 -1.965", "O 0.201 0.235 2.010", "O -0.920 1.848 0.187", "O 1.751 -1.168 -0.017", "O 1.735 1.524 -0.061", "Sn -2.809 0.022 -0.057", "Zn -1.217 -1.356 2.274", "Zn 1.687 -1.359 -2.167", "Sn -1.231 1.798 2.222", "Sn 1.673 1.777 -2.138", "Sn 3.338 0.131 0.013", "O -2.633 0.260 2.163", "Zn -1.281 -3.069 -1.134", "Zn 1.700 -2.886 1.119", "Zn -1.460 0.234 -3.301", "O 0.330 -2.881 -2.244", "O 3.101 0.238 -2.056", "Zn -1.313 3.333 -1.079", "O 0.185 -2.910 2.371", "Zn 1.846 0.233 3.283", "O -3.087 0.231 -2.204", "Zn 1.738 3.251 1.124", "O 0.293 3.248 -2.218", "O 0.189 3.250 2.330", "O 3.434 0.255 2.081"], "other_forms": [{"energy_over_it_eV": 0.13, "site": "Zn 4a, beside 6 O", "point_group": "2", "keeps_the_site's_symmetry": true, "dopant's_move_ang": 0.0, "bonds_ang": ["O 2.012", "O 2.012", "O 2.016", "O 2.016", "O 2.150", "O 2.150"], "moment_bohr_magnetons": 1.0}], "notes": ["Another site or form lies close, and the other methods might prefer it."]}, "lattice_strain": {"method": "r²SCAN in VASP 6.6.1 (our patched build): the doped cell's stress, less the undoped cell's and corrected for the plane waves' cutoff and the forces left on its atoms, over the host's stiffness. This is the strain that would free the cell, to first order, averaged over the dopant's orientations. It includes the free carriers' own effect. The bands below are at the undoped lattice, and the gap's further change is the undoped host's under this strain, in r²SCAN.", "known_error": "Against measured lattices, for 17 dopants in Si, Ge, diamond, GaAs, GaSb and two oxides, the median error in the strain over the dopants' density was 0.25 Å³, or 9%, with every sign right, which passed our check. In those oxides, Nb's in SrTiO₃ was 1% too large, and Sn's in In₂O₃ 37% too small. It has no layered host.", "mean_linear_strain_percent": 0.365, "by_axis_percent": {"across c": 0.212, "along c": 0.672}, "linear_strain_over_the_dopants'_density_ang3": 4.73, "gap's_further_change_eV": -0.055}, "bands": {"method": "Each method is a self-consistent run in VASP 6.6.1 (our patched build) on the structure above, with a Gaussian smearing of 0.08 eV and no spin–orbit coupling. Our own script unfolds its orbitals by projecting them on the host's Bloch states. A doped cell's band edge is where most of the weight of the host's edge state has gone, so the dopant's own states may lie in the gap beyond it. Where the dopant splits degenerate states, an edge or valley is the mean of those that fold onto one k-point of the cell. Changes are from the same cell with no dopant, and an edge's own shift is against the mean potential at the cores of the host's atoms beyond the dopant's neighbours. A share on an atom is that of the weight within all the atoms' spheres. Carriers count as free where over half of their orbital (or 35%, if that gives a whole number of them) lies on the host's few states nearest the edge, or nearly all on its nearest dozen, and the edge itself holds some. Two filled orbitals that share one such state evenly count as one. The plane waves reach 430 eV, with the PAW files O_GW, Sn_d, Ta_pv and Zn_GW. The undoped host's Fermi surface for that many carriers comes from fine k-meshes of its primitive cell, in the same method, at 0 K, and gives the rigid bands' values. The unfolded band's shift and slope at one pair of k-points then give the values with the dopant, and those with the same carriers in a uniform background in its place. Those points lie away from the array's Bragg planes, on HSE06's surface for the nearest of 0.5, 1, 2 or 3 carriers in the cell. An ordered array also slows an orbital just by mixing in the host's states that it folds nearby, as a random alloy wouldn't. So the slope is divided by that which the same mixture of up to 14 of the nearest would have in the rigid bands. The Fermi level and the edges keep the array's repulsion between those states, except among nearly level ones, whose mean is taken. The optical mass is ne²/ε₀ωp², with ωp unscreened, so a measured plasma edge lies lower by about √ε∞. It has no enhancement by phonons. None of these functionals has the carriers' dynamical screening, which narrows a real doped crystal's gap, and only the hybrid has part of their exchange. The absorption edge is the lowest vertical transition that the carriers don't block, whether or not it's allowed, with no excitons or band tails. The band that holds no carriers is taken to shift as its edge does. The array folds host states near the conduction edge onto each other, and the dopant's self-consistent potential mixes them. The scattering potential is the root-mean-square matrix element between those that first become nearly level, about 1.11 eV from the edge and 0.63 Å⁻¹ apart, times the cell's volume. Where a second band is nearly level at the same wavevector, the mean includes the element with it too, which may be zero by symmetry. In the Born approximation the rate of scattering between them goes as its square. It isn't a mobility, and says nothing of scattering between other states. It's left out where the dopant mixes them strongly with further levels. Levels are from the doped cell's valence edge, and their ranges are over the k-points that were run. The dopant's own are the states with over a quarter of their weight on it, within the energies that were looked at. For these levels, an edge that isn't well defined is taken as the undoped cell's, aligned by the potential at the cores, or, in a cell with no free carriers or partly filled band, as its lowest empty level, if that is higher.", "known_error": "The masses missed our check against measured plasma energies: for 10 pairs of host and dopant, HSE06's median error was 32%, and the meta-GGAs' 19 to 34%. In HSE06, Mo in In₂O₃ got no mass, and counts as a miss. P in Ge was within 1%, Sn in In₂O₃ about 10% too light, C in GaAs 45% too heavy, and Nb in SrTiO₃ 65% too light. Two labs' masses for Al in ZnO themselves differ by a factor of 1.8. The rise of the absorption edge, or of the Fermi level over the valence edge, missed our check: for 10 donors in oxides and GaN, HSE06's was always above the measured one, by a median of 0.24 eV, or 82%, and the meta-GGAs' by 0.23 to 0.29 eV. It had the right order in 39 of the 41 pairs of one lab's samples that differ by over 0.05 eV. The gap's narrowing by carriers missed our check: for Si in β-Ga₂O₃ and Zn in GaAs, HSE06 gave only about 12% of that inferred from measurements, and the meta-GGAs about 5%. Which of a dopant's carriers are bound, and its own levels, weren't checked against measurements, and one dopant in a cell can't be a mixture of charge states. Mo on 6.25% of In₂O₃'s In sites has no free electrons here in HSE06, though measured Mo-doped films have 2 to 5×10²⁰ cm⁻³. In our tests on F in ZnO and Al in Si, a cutoff of 620 eV with finer grids moved the meta-GGAs' change of gap, Fermi level and mass by at most 1%. For Al in 54 atoms of Si, a finer k-mesh moved HSE06's by 3%, 1% and under 1%. The array's shape matters. For 147 dopants in two shapes of cell, scaled to one concentration, r²SCAN's change of gap differed by a median of 0.012 eV (28% of it), and for one in ten by over 0.04 eV, or more than its own size. Between two shapes of cell, for 120 donors and acceptors in r²SCAN, the dopant's effect on the Fermi level differed by a median of 0.006 eV (2% of its depth), and for one in ten by over 0.04 eV (9%). Its effect on the mass differed by under 4% of the mass for nine in ten. ", "r²SCAN, a meta-GGA": {"k_mesh": "3×3×3, through Γ", "spin": "It was run without spin.", "outcome": "Each dopant gives 1 free electron to the host's conduction band, or 7.7×10²⁰ cm⁻³.", "undoped_gap_eV": 2.006, "gap_change_eV": 0.38, "conduction_edge": {"shift_eV": 0.34, "weight_kept_percent": 56, "on_the_dopant_percent": 7.2, "split_between": [{"shift_eV": -0.619, "weight_percent": 42}, {"shift_eV": 0.34, "weight_percent": 56}]}, "valence_edge": {"shift_eV": -0.04, "weight_kept_percent": 87, "on_the_dopant_percent": 0.2, "split_between": [{"shift_eV": -0.037, "weight_percent": 65}, {"shift_eV": 0.036, "weight_percent": 18}]}, "free_electrons": {"with_the_dopant": {"fermi_level_above_the_conduction_edge_eV": 0.687, "fermi_level_above_the_valence_edge_eV": 3.074, "absorption_edge's_rise_eV": 1.06, "optical_mass_in_electron_masses": 0.438, "unscreened_plasma_energy_eV": 1.56}, "undoped_in_a_uniform_background": {"gap_change_eV": -0.01, "fermi_level_above_the_conduction_edge_eV": 0.969, "absorption_edge's_rise_eV": 0.952, "optical_mass_in_electron_masses": 0.398, "unscreened_plasma_energy_eV": 1.64}, "undoped_with_rigid_bands": {"fermi_level_above_the_conduction_edge_eV": 0.966, "absorption_edge's_rise_eV": 0.959, "optical_mass_in_electron_masses": 0.399, "optical_mass_by_axis": {"across c": 0.396, "along c": 0.403}, "unscreened_plasma_energy_eV": 1.63, "states_at_the_fermi_level_per_eV_cm3": 1.5e+21}, "rigid_bands'_change_with_spin_orbit_coupling": {"fermi_level's_depth_eV": 0.0, "optical_mass_percent": 0}}, "band_at_the_fermi_surface": {"slope_over_the_undoped_band's": 0.91, "with_only_the_seven_nearest_put_down_to_the_array": 0.9, "with_the_array's_own_slowing": 0.83, "weight_kept_percent": 84, "on_the_dopant_percent": 3.2, "mostly_in_its_shell": "d", "on_the_replaced_atom_when_undoped_percent": 0.6}, "scattering_potential_for_electrons_eV_ang3": 130.0, "impurity_bands_in_the_gap": [{"mean_eV": 1.64, "range_eV": [1.43, 1.68], "filled_percent": 100, "on_the_dopant_percent": 9, "on_its_neighbours_percent": 32, "can_hold_electrons": 2}], "dopant's_own_levels": [{"shell": "d", "lies": "in the conduction band", "mean_eV": 3.39, "range_eV": [3.37, 3.43], "filled_percent": 0, "on_the_dopant_percent": 67}, {"shell": "d", "lies": "in the conduction band", "mean_eV": 4.35, "range_eV": [4.18, 4.57], "filled_percent": 0, "on_the_dopant_percent": 46}], "energies_looked_at_eV": [-1.1, 5.9], "notes": ["The dopant's effect on the Fermi level's depth is uncertain. Against the uniform background it's -0.28 eV by the sampled k-points, but -0.25 eV by the two cells' own k-meshes, of a depth of 0.69 eV."]}, "TASK, a meta-GGA made for band gaps": {"k_mesh": "3×3×3, through Γ", "spin": "It was run without spin.", "outcome": "The run's coarse k-mesh counts 1.00 free electrons for each dopant, but our finer estimate is unreliable here, so they are given no number, Fermi level or mass.", "undoped_gap_eV": 2.894, "conduction_edge": {"note": "It isn't well defined, since the dopant spreads its weight over levels that lie well apart.", "split_between": [{"shift_eV": -1.283, "weight_percent": 19}, {"shift_eV": 0.165, "weight_percent": 78}]}, "valence_edge": {"shift_eV": -0.034, "weight_kept_percent": 85, "on_the_dopant_percent": 0.1, "split_between": [{"shift_eV": -0.038, "weight_percent": 68}, {"shift_eV": 0.044, "weight_percent": 15}]}, "impurity_bands_in_the_gap": [{"mean_eV": 1.74, "range_eV": [1.65, 1.77], "filled_percent": 100, "on_the_dopant_percent": 10, "on_its_neighbours_percent": 34, "can_hold_electrons": 2}], "dopant's_own_levels": [{"shell": "d", "lies": "in the conduction band", "mean_eV": 3.86, "range_eV": [3.85, 3.87], "filled_percent": 0, "on_the_dopant_percent": 73}, {"shell": "d", "lies": "in the conduction band", "mean_eV": 3.86, "range_eV": [3.85, 3.88], "filled_percent": 0, "on_the_dopant_percent": 75}, {"shell": "d", "lies": "in the conduction band", "mean_eV": 4.88, "range_eV": [4.67, 5.27], "filled_percent": 0, "on_the_dopant_percent": 50}], "energies_looked_at_eV": [-1.1, 6.6]}, "LAK, a meta-GGA made for gaps and bonding": {"k_mesh": "3×3×3, through Γ", "spin": "It was run without spin.", "outcome": "Each dopant gives 1 free electron to the host's conduction band, or 7.7×10²⁰ cm⁻³.", "undoped_gap_eV": 2.267, "gap_change_eV": 0.329, "conduction_edge": {"shift_eV": 0.292, "weight_kept_percent": 64, "on_the_dopant_percent": 6.7, "split_between": [{"shift_eV": -0.759, "weight_percent": 34}, {"shift_eV": 0.292, "weight_percent": 63}]}, "valence_edge": {"shift_eV": -0.037, "weight_kept_percent": 87, "on_the_dopant_percent": 0.1, "split_between": [{"shift_eV": -0.032, "weight_percent": 68}, {"shift_eV": 0.043, "weight_percent": 15}]}, "free_electrons": {"with_the_dopant": {"fermi_level_above_the_conduction_edge_eV": 0.711, "fermi_level_above_the_valence_edge_eV": 3.308, "absorption_edge's_rise_eV": 1.034, "optical_mass_in_electron_masses": 0.439, "unscreened_plasma_energy_eV": 1.56}, "undoped_in_a_uniform_background": {"gap_change_eV": -0.004, "fermi_level_above_the_conduction_edge_eV": 0.947, "absorption_edge's_rise_eV": 0.937, "optical_mass_in_electron_masses": 0.399, "unscreened_plasma_energy_eV": 1.63}, "undoped_with_rigid_bands": {"fermi_level_above_the_conduction_edge_eV": 0.945, "absorption_edge's_rise_eV": 0.939, "optical_mass_in_electron_masses": 0.399, "optical_mass_by_axis": {"across c": 0.398, "along c": 0.403}, "unscreened_plasma_energy_eV": 1.63, "states_at_the_fermi_level_per_eV_cm3": 1.5e+21}}, "band_at_the_fermi_surface": {"slope_over_the_undoped_band's": 0.91, "with_only_the_seven_nearest_put_down_to_the_array": 0.9, "with_the_array's_own_slowing": 0.84, "weight_kept_percent": 85, "on_the_dopant_percent": 3.5, "mostly_in_its_shell": "d", "on_the_replaced_atom_when_undoped_percent": 0.6}, "scattering_potential_for_electrons_eV_ang3": 120.0, "impurity_bands_in_the_gap": [{"mean_eV": 1.71, "range_eV": [1.55, 1.75], "filled_percent": 100, "on_the_dopant_percent": 10, "on_its_neighbours_percent": 33, "can_hold_electrons": 2}], "dopant's_own_levels": [{"shell": "d", "lies": "in the conduction band", "mean_eV": 3.6, "range_eV": [3.58, 3.65], "filled_percent": 0, "on_the_dopant_percent": 66}, {"shell": "d", "lies": "in the conduction band", "mean_eV": 4.59, "range_eV": [4.43, 4.82], "filled_percent": 0, "on_the_dopant_percent": 48}], "energies_looked_at_eV": [-1.1, 6.1], "notes": ["The dopant's effect on the Fermi level's depth is uncertain. Against the uniform background it's -0.24 eV by the sampled k-points, but -0.20 eV by the two cells' own k-meshes, of a depth of 0.71 eV."]}, "no_result": {"HSE06": "It wasn't run in this cell."}, "agreement": "The methods that give one agree on the number of free carriers. At the undoped lattice the gap widens in r²SCAN and LAK. Against the rigid bands', the optical mass rises in r²SCAN and LAK."}, "run_times": ["PBEsol relaxation of a doped cell in VASP, 18 runs (28 to 56 atoms): 115 to 1,982 s each on 8 vCPUs (AMD EPYC, Intel Xeon).", "r²SCAN relaxation of a doped cell in VASP, 11 runs (28 to 112 atoms): 1,522 to 21,874 s each on 32 vCPUs (AMD EPYC, Intel Xeon).", "r²SCAN relaxation of a doped cell in VASP, 3 runs (28 atoms): 852 to 3,564 s each on 16 vCPUs (AMD EPYC).", "r²SCAN bands of the doped cell in VASP (112 atoms): 3,484 s on 32 vCPUs (AMD EPYC).", "r²SCAN bands of the undoped cell in VASP (112 atoms): 1,622 s on 32 vCPUs (AMD EPYC).", "r²SCAN bands of the undoped cell with carriers in a uniform background in VASP (112 atoms): 1,968 s on 32 vCPUs (AMD EPYC).", "TASK bands of the doped cell in VASP (112 atoms): 3,973 s on 32 vCPUs (AMD EPYC).", "TASK bands of the undoped cell in VASP (112 atoms): 1,733 s on 32 vCPUs (Intel Xeon).", "TASK bands of the undoped cell with carriers in a uniform background in VASP (112 atoms): 1,496 s on 32 vCPUs (Intel Xeon).", "LAK bands of the doped cell in VASP (112 atoms): 1,917 s on 32 vCPUs (AMD EPYC).", "LAK bands of the undoped cell in VASP (112 atoms): 1,839 s on 32 vCPUs (AMD EPYC).", "LAK bands of the undoped cell with carriers in a uniform background in VASP (112 atoms): 2,019 s on 32 vCPUs (AMD EPYC).", "r²SCAN stress of the doped cell in VASP (112 atoms): 5,141 s on 32 vCPUs (AMD EPYC).", "r²SCAN stress of the undoped cell in VASP (112 atoms): 1,840 s on 32 vCPUs (Intel Xeon)."]}